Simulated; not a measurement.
{"formula": "TmIn3", "space_group": "Pm-3m", "property": "relaxed structure and ground state", "method": {"name": "r²SCANh", "program": "our DFT code", "in_general": "The crystal is relaxed with density functional theory in our DFT code, a plane-wave PAW code, using r²SCANh, a hybrid of r²SCAN with a tenth of exact exchange, with spin. DFT starts from a learned potential's guess (PET-MAD or PET-OMat) where that lies near the starting structure, and from the starting structure too where the guess goes far. A few collinear magnetic orders are tried wherever a moment survives, and the relaxation keeps the starting symmetry unless such an order lowers it. All this is at 0 K, for perfectly ordered crystals, without zero-point energy, spin–orbit coupling, a Hubbard U or long-range dispersion forces. Here r²SCAN relaxes each crystal first and searches its magnetic orders. r²SCANh then relaxes it again on a coarser k-mesh, and its energy is corrected to the usual mesh by the change that r²SCAN shows between the two. That leaves an error of about 2 meV per atom in an insulator, and up to 20 in a metal. Where both functionals give a crystal no moments and a gap of over 0.15 eV, and r²SCAN shows that the coarser mesh displaces its structure, that is corrected in the same way.", "caveats": ["Holding 4f in the core can leave false steps in formation energy against La and Lu, which keep it in the valence. We haven't measured them in r²SCANh. A frozen 4f shell overstates the lanthanides' contraction. In our r²SCAN tests against measured cells, insulators' volumes were typically 2% too large with Pr or Nd and 1 to 2% too small with Dy to Tm, against 0.5% too large with Y, La or Lu.", "Our PAW files hold the 4f electrons of Tm in the core, as those of a trivalent ion, so its 4f moments and levels are left out unless a method treats that shell by name."]}, "notes": ["Tm is calculated as trivalent, with its 4f electrons held in the core, so their moment and levels are left out. Its PAW file is pslibrary's, regenerated by Quantum ESPRESSO 7.5's atomic code with an added f projector that was set by agreement with VASP.", "Holding 4f in the core can leave false steps in formation energy against La and Lu, which keep it in the valence. We haven't measured them in r²SCANh. A frozen 4f shell overstates the lanthanides' contraction. In our r²SCAN tests against measured cells, insulators' volumes were typically 2% too large with Pr or Nd and 1 to 2% too small with Dy to Tm, against 0.5% too large with Y, La or Lu.", "r²SCANh began from r²SCAN's result, and ran on a coarser k-mesh. Its energy is corrected to the usual mesh by the change that r²SCAN shows between the two, which in a metal leaves it uncertain by 5 to 20 meV per atom."], "values": {"volume_Å3_per_atom": 23.85, "density_g_per_cm3": 8.94, "formation_energy_eV_per_atom": -0.494, "band_gap_eV": 0.0, "magnetic_order_without_4f_moments": "none"}, "structure": {"cell": {"a": 4.569}, "sites": [["Tm", "1a", 0, 0, 0], ["In", "3c", 0, 0.5, 0.5]], "relaxed_in": "r²SCANh", "starting_structure": "a measured one from the Crystallography Open Database", "before_relaxation": {"space_group": "Pm-3m", "cell": {"a": 4.549}, "sites": [["Tm", "1a", 0, 0, 0], ["In", "3c", 0, 0.5, 0.5]]}}, "measured": ["Measured at an unlisted temperature: a = 4.549 Å (Yatsenko et al., Journal of the Less-Common Metals 90, 95, 1983; COD 1539395). The relaxed volume is 1.3% larger."], "notes_on_the_results": {"notes": ["Relaxed TmIn₃: space group Pm-3m, 4 atoms in the primitive cell, 23.85 Å³ per atom, 8.94 g/cm³", "Neighbours: Tm has 12 In at 3.23 Å [cuboctahedron]. In has 4 Tm at 3.23 Å and 8 In at 3.23 Å [cuboctahedron].", "Formation energy: −0.494 eV per atom, from hcp Tm (space group P6_3/mmc, with weak ferromagnetic 5d moments in r²SCANh) and tetragonal In (space group I4/mmm).", "Magnetism: no moments. Tm's 4f moment is left out, since its 4f electrons are held in the core. No lower state with moments came from a search in r²SCAN.", "r²SCAN had relaxed the crystal to 23.93 Å³ per atom.", "Band gap (r²SCANh): none, so it is a metal."]}, "run_times": {"this_calculation": ["Our DFT code, r²SCAN single point, 10 runs: from 4 s (4 atoms, 5×5×5 k-mesh, spin-polarised) to 12 s (8 atoms, 250 k-points, spin-polarised, light settings) on 4 vCPUs (Intel Xeon), summing to 76 s.", "Our DFT code, r²SCAN relaxation (4 atoms, 500 k-points, 5 steps): 9 s on 4 vCPUs (Intel Xeon).", "Our DFT code, r²SCAN relaxation (4 atoms, 2,916 k-points, 4 steps): 4 s on 16 vCPUs (AMD EPYC).", "Our DFT code, r²SCANh relaxation (4 atoms, 256 k-points, 3 steps): 45 s on 16 vCPUs (AMD EPYC).", "Together these used 19 vCPU-minutes."]}}